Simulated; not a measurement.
{"formula": "Sr5Ca3Co6Fe2O24", "space_group": "P1", "property": "electric field gradients and quadrupole couplings", "method": {"name": "r²SCAN+U (U = 2.3 eV on Co and 2.5 eV on Fe)", "program": "dft", "known_error": "In our tests on 74 crystals, none a known magnet or with a U, 83 quadrupole couplings lay typically 10% from the measured ones, but small ones can be far off, and in four salts with nearly degenerate d orbitals Fe's Mössbauer splittings were mostly 1.6 to 3 times too large."}, "notes": ["The gradients are for atoms at rest. Vzz is the tensor's principal value of largest size. A coupling is the size of eQVzz/h, for the isotope's tabulated quadrupole moment Q (Stone, IAEA, INDC(NDS)-0833, 2021). A site's number counts its element's sites in the structure's order.", "The gradients are those of the magnetic state, whose order, uneven filling of the orbitals or slight distortion can give a site a gradient or an asymmetry that the structure's symmetry forbids. Where it makes a site's atoms differ, the largest is given. An NQR line leaves out the hyperfine field of that order, which would split it.", "The remaining notes are on the crystal's structure and ground state.", "r²SCAN+U can choose the wrong magnetic order, or give one to a crystal that really has none.", "With a U, an order of the d orbitals can distort a crystal far more than it really does."], "caution": "Some of these results are doubtful; see the notes after them.", "structure": {"cell": {"a": 7.638, "b": 7.644, "c": 7.653, "alpha": 90.01, "beta": 90.49, "gamma": 90.03}, "sites": [["Sr", "1a", 0, 0, 0], ["Sr", "1a", 0.0003, 0.4976, 0.4997], ["Sr", "1a", 0.0028, 0.4982, 0.9924], ["Sr", "1a", 0.4974, 0.4948, 0.4829], ["Sr", "1a", 0.9994, 0.0012, 0.4991], ["Ca", "1a", 0.4932, 0.9994, 0.4818], ["Ca", "1a", 0.4953, 0.4835, 0.9729], ["Ca", "1a", 0.4965, 0.9949, 0.9733], ["Co", "1a", 0.2517, 0.2462, 0.2382], ["Co", "1a", 0.2521, 0.7493, 0.2379], ["Co", "1a", 0.2528, 0.2449, 0.7398], ["Co", "1a", 0.2533, 0.7485, 0.741], ["Co", "1a", 0.7445, 0.2465, 0.2388], ["Co", "1a", 0.7448, 0.7485, 0.2393], ["Fe", "1a", 0.7463, 0.2451, 0.7399], ["Fe", "1a", 0.7464, 0.747, 0.7415], ["O", "1a", 0.0176, 0.7242, 0.24], ["O", "1a", 0.019, 0.2702, 0.2292], ["O", "1a", 0.2225, 0.9973, 0.2686], ["O", "1a", 0.229, 0.4961, 0.7666], ["O", "1a", 0.2381, 0.2662, 0.508], ["O", "1a", 0.2521, 0.7279, 0.5099], ["O", "1a", 0.254, 0.7756, 0.9718], ["O", "1a", 0.2699, 0.2196, 0.9732], ["O", "1a", 0.2875, 0.4985, 0.206], ["O", "1a", 0.2942, 0.9971, 0.714], ["O", "1a", 0.4818, 0.2172, 0.2555], ["O", "1a", 0.4834, 0.7835, 0.2425], ["O", "1a", 0.504, 0.2773, 0.7286], ["O", "1a", 0.5074, 0.7135, 0.7498], ["O", "1a", 0.712, 0.9926, 0.7267], ["O", "1a", 0.724, 0.2306, 0.9834], ["O", "1a", 0.7241, 0.4813, 0.224], ["O", "1a", 0.7451, 0.7394, 0.4746], ["O", "1a", 0.7447, 0.7596, 0.0056], ["O", "1a", 0.7588, 0.2569, 0.496], ["O", "1a", 0.767, 0.0128, 0.2508], ["O", "1a", 0.7709, 0.4994, 0.7514], ["O", "1a", 0.9894, 0.7717, 0.7422], ["O", "1a", 0.9926, 0.222, 0.756]], "relaxed_in": "r²SCAN+U (U = 2.3 eV on Co and 2.5 eV on Fe)", "starting_structure": "a calculated one from the Materials Project"}, "values": {"sites": {"Sr1": {"Vzz_1e21_V_per_m2": -1.28, "asymmetry": 0.92, "isotope": "87Sr", "quadrupole_coupling_size_MHz": 9.42, "highest_NQR_line_MHz": 1.46}, "Sr2": {"Vzz_1e21_V_per_m2": 1.99, "asymmetry": 0.5, "isotope": "87Sr", "quadrupole_coupling_size_MHz": 14.6, "highest_NQR_line_MHz": 2.39}, "Sr3": {"Vzz_1e21_V_per_m2": -5.4, "asymmetry": 0.78, "isotope": "87Sr", "quadrupole_coupling_size_MHz": 39.9, "highest_NQR_line_MHz": 6.3}, "Sr4": {"Vzz_1e21_V_per_m2": -1.68, "asymmetry": 0.94, "isotope": "87Sr", "quadrupole_coupling_size_MHz": 12.4, "highest_NQR_line_MHz": 1.91}, "Sr5": {"Vzz_1e21_V_per_m2": -4.0, "asymmetry": 0.76, "isotope": "87Sr", "quadrupole_coupling_size_MHz": 29.5, "highest_NQR_line_MHz": 4.68}, "Ca1": {"Vzz_1e21_V_per_m2": -2.93, "asymmetry": 0.58, "isotope": "43Ca", "quadrupole_coupling_size_MHz": 2.89, "highest_NQR_line_MHz": 0.597}, "Ca2": {"Vzz_1e21_V_per_m2": -2.05, "asymmetry": 0.79, "isotope": "43Ca", "quadrupole_coupling_size_MHz": 2.02, "highest_NQR_line_MHz": 0.404}, "Ca3": {"Vzz_1e21_V_per_m2": 1.05, "asymmetry": 0.94, "isotope": "43Ca", "quadrupole_coupling_size_MHz": 1.04, "highest_NQR_line_MHz": 0.201}, "Co1": {"Vzz_1e21_V_per_m2": 9.8, "asymmetry": 0.26, "Vzz_axis": "towards a neighbouring O", "isotope": "59Co", "quadrupole_coupling_size_MHz": 99.6, "highest_NQR_line_MHz": 21.2}, "Co2": {"Vzz_1e21_V_per_m2": 10.6, "asymmetry": 0.17, "Vzz_axis": "towards a neighbouring O", "isotope": "59Co", "quadrupole_coupling_size_MHz": 107, "highest_NQR_line_MHz": 22.9}, "Co3": {"Vzz_1e21_V_per_m2": 11.4, "asymmetry": 0.1, "Vzz_axis": "towards a neighbouring O", "isotope": "59Co", "quadrupole_coupling_size_MHz": 116, "highest_NQR_line_MHz": 24.8}, "Co4": {"Vzz_1e21_V_per_m2": 9.94, "asymmetry": 0.07, "Vzz_axis": "towards a neighbouring O", "isotope": "59Co", "quadrupole_coupling_size_MHz": 101, "highest_NQR_line_MHz": 21.6}, "Co5": {"Vzz_1e21_V_per_m2": 9.04, "asymmetry": 0.15, "Vzz_axis": "towards a neighbouring O", "isotope": "59Co", "quadrupole_coupling_size_MHz": 91.9, "highest_NQR_line_MHz": 19.6}, "Co6": {"Vzz_1e21_V_per_m2": 7.4, "asymmetry": 0.1, "Vzz_axis": "along c (towards a neighbouring O)", "isotope": "59Co", "quadrupole_coupling_size_MHz": 75.1, "highest_NQR_line_MHz": 16.1}, "Fe1": {"Vzz_1e21_V_per_m2": 2.55, "asymmetry": 0.37}, "Fe2": {"Vzz_1e21_V_per_m2": 4.85, "asymmetry": 0.73}, "O1": {"Vzz_1e21_V_per_m2": 9.89, "asymmetry": 0.3, "isotope": "17O", "quadrupole_coupling_size_MHz": 6.12, "highest_NQR_line_MHz": 1.8}, "O2": {"Vzz_1e21_V_per_m2": 9.63, "asymmetry": 0.28, "isotope": "17O", "quadrupole_coupling_size_MHz": 5.96, "highest_NQR_line_MHz": 1.76}, "O3": {"Vzz_1e21_V_per_m2": 14.9, "asymmetry": 0.04, "isotope": "17O", "quadrupole_coupling_size_MHz": 9.25, "highest_NQR_line_MHz": 2.77}, "O4": {"Vzz_1e21_V_per_m2": 15.7, "asymmetry": 0.07, "isotope": "17O", "quadrupole_coupling_size_MHz": 9.73, "highest_NQR_line_MHz": 2.92}, "O5": {"Vzz_1e21_V_per_m2": 11.1, "asymmetry": 0.09, "isotope": "17O", "quadrupole_coupling_size_MHz": 6.87, "highest_NQR_line_MHz": 2.06}, "O6": {"Vzz_1e21_V_per_m2": 10.2, "asymmetry": 0.22, "isotope": "17O", "quadrupole_coupling_size_MHz": 6.3, "highest_NQR_line_MHz": 1.87}, "O7": {"Vzz_1e21_V_per_m2": 10.5, "asymmetry": 0.13, "isotope": "17O", "quadrupole_coupling_size_MHz": 6.47, "highest_NQR_line_MHz": 1.94}, "O8": {"Vzz_1e21_V_per_m2": 11.2, "asymmetry": 0.07, "isotope": "17O", "quadrupole_coupling_size_MHz": 6.93, "highest_NQR_line_MHz": 2.08}, "O9": {"Vzz_1e21_V_per_m2": 14.0, "asymmetry": 0.16, "isotope": "17O", "quadrupole_coupling_size_MHz": 8.68, "highest_NQR_line_MHz": 2.59}, "O10": {"Vzz_1e21_V_per_m2": 15.4, "asymmetry": 0.13, "isotope": "17O", "quadrupole_coupling_size_MHz": 9.53, "highest_NQR_line_MHz": 2.85}, "O11": {"Vzz_1e21_V_per_m2": 10.1, "asymmetry": 0.27, "isotope": "17O", "quadrupole_coupling_size_MHz": 6.27, "highest_NQR_line_MHz": 1.86}, "O12": {"Vzz_1e21_V_per_m2": 10.2, "asymmetry": 0.33, "isotope": "17O", "quadrupole_coupling_size_MHz": 6.31, "highest_NQR_line_MHz": 1.86}, "O13": {"Vzz_1e21_V_per_m2": 14.9, "asymmetry": 0.1, "isotope": "17O", "quadrupole_coupling_size_MHz": 9.24, "highest_NQR_line_MHz": 2.77}, "O14": {"Vzz_1e21_V_per_m2": 13.2, "asymmetry": 0.11, "isotope": "17O", "quadrupole_coupling_size_MHz": 8.18, "highest_NQR_line_MHz": 2.45}, "O15": {"Vzz_1e21_V_per_m2": 12.5, "asymmetry": 0.11, "isotope": "17O", "quadrupole_coupling_size_MHz": 7.73, "highest_NQR_line_MHz": 2.31}, "O16": {"Vzz_1e21_V_per_m2": 13.4, "asymmetry": 0.05, "isotope": "17O", "quadrupole_coupling_size_MHz": 8.28, "highest_NQR_line_MHz": 2.48}, "O17": {"Vzz_1e21_V_per_m2": 9.33, "asymmetry": 0.18, "isotope": "17O", "quadrupole_coupling_size_MHz": 5.77, "highest_NQR_line_MHz": 1.72}, "O18": {"Vzz_1e21_V_per_m2": 8.71, "asymmetry": 0.06, "isotope": "17O", "quadrupole_coupling_size_MHz": 5.39, "highest_NQR_line_MHz": 1.62}, "O19": {"Vzz_1e21_V_per_m2": 8.7, "asymmetry": 0.08, "isotope": "17O", "quadrupole_coupling_size_MHz": 5.39, "highest_NQR_line_MHz": 1.61}, "O20": {"Vzz_1e21_V_per_m2": 13.6, "asymmetry": 0.06, "isotope": "17O", "quadrupole_coupling_size_MHz": 8.39, "highest_NQR_line_MHz": 2.51}, "O21": {"Vzz_1e21_V_per_m2": 9.85, "asymmetry": 0.17, "isotope": "17O", "quadrupole_coupling_size_MHz": 6.09, "highest_NQR_line_MHz": 1.82}, "O22": {"Vzz_1e21_V_per_m2": 12.9, "asymmetry": 0.16, "isotope": "17O", "quadrupole_coupling_size_MHz": 7.96, "highest_NQR_line_MHz": 2.38}, "O23": {"Vzz_1e21_V_per_m2": 12.5, "asymmetry": 0.12, "isotope": "17O", "quadrupole_coupling_size_MHz": 7.74, "highest_NQR_line_MHz": 2.31}, "O24": {"Vzz_1e21_V_per_m2": 14.1, "asymmetry": 0.07, "isotope": "17O", "quadrupole_coupling_size_MHz": 8.75, "highest_NQR_line_MHz": 2.62}}}, "ground_state": {"method": "r²SCAN+U", "program": "dft", "energy_above_hull_meV_per_atom": 76, "magnetic_order": "ferromagnetic"}, "notes_on_the_results": {"notes": ["By Löwdin's projections, Co2's d orbitals hold 6.93 electrons, and dxy + dx²−y² − (dxz + dyz)/2 − dz² is +0.63, with z along the axis of Vzz; Co3's d orbitals hold 6.93 electrons, and dxy + dx²−y² − (dxz + dyz)/2 − dz² is +0.61, with z along the axis of Vzz; Co4's d orbitals hold 6.94 electrons, and dxy + dx²−y² − (dxz + dyz)/2 − dz² is +0.61, with z along the axis of Vzz. These counts move charge from anions to cations, so they compare only between sites with like neighbours, and to about 0.03 electron. A positive imbalance makes Vzz more positive, but uneven p orbitals, which aren't counted, often outweigh it.", "At Sr1, Sr2, Sr3, Sr4, Sr5, Ca1, Ca2, Ca3, Fe1, Fe2, O1, O2, O3, O4, O5, O6, O7, O8, O9, O10, O11, O12, O13, O14, O15, O16, O17, O18, O19, O20, O21, O22, O23 and O24, a coarser mesh of k-points may change the gradient by up to a quarter, or by 0.04 × 10²¹ V/m² where it is small.", "Where the asymmetry is near 1, Vzz's sign and axis say little.", "The remaining notes are on the crystal's structure and ground state.", "The crystal's relaxation began in space group Pm with 40 atoms in the primitive cell, and didn't keep that symmetry.", "The electrons with a U may settle in several states, and this is the lowest that a search found in this cell.", "The crystal comes out as a metal with its U, which suits insulators: a U favours moments, and an order of charges or orbitals that would open a gap can be missed."]}, "run_times": {"this_property": ["r²SCAN+U single point with electric field gradients, 2 runs (40 atoms, spin-polarised): 4.8 min (128 k-points) and 16 min (250 k-points) on 16 vCPUs.", "r²SCAN+U single point (40 atoms, 224 k-points, spin-polarised): 10 min on 32 vCPUs (Intel Xeon).", "Together these used 11 vCPU-hours."]}}